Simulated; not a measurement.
{"series": "Core levels after adsorption of ammonia and the primary amines, RNH2, on amorphous Al₂O₃ with 7.2 OH per nm²", "what_changes": "the group R", "about": "These values are gathered from the members' own records, and the series may have further members that aren't given here. A pair of members is compared in the methods that have both. The methods disagree on it if two put it in opposite orders, each by more than any stated margin, and it's otherwise too close to tell if one is within that margin. Signs are counted likewise. A percentage is null where the mean size is within the margin. Agreement between methods doesn't show that they're right.", "quantities": [{"quantity": "N 1s binding energy from the clean face's vacuum level, in eV", "methods_and_checks": ["Plane-wave PAW DFT in VASP 6.6.1, as the difference of total energies with and without a core hole, corrected on a surface for the hole's periodic images. Each functional takes the same structure, which r²SCAN+rVV10 in our DFT code relaxed, mostly from a learned potential's proposal. Each element's binding energies are tied to one measured line, so the functionals' agreement on their size shows little, and it's their changes between members that test them. The runs have a frozen core, and on our test molecules r²SCAN's 2p shifts of Al, Si, P and S were on average 6 to 7% larger than all-electron PySCF's, by up to 0.6 eV, and some metals' were off by as large a share or more. A small shift whose initial- and final-state parts nearly cancel can be off by a larger one. A member with unlike atoms of an element gives the sort that its note names. Unless the quantity names an element, that atom can be of another element from one member to the next, as the one that binds comes first. Outside metals each face has its own zero, its vacuum level, so a change of binding energy between faces includes that of their potentials, and spectra wouldn't show it as it stands. Members can differ in their site and coverage, and their own records have the known errors."], "members": [{"member": "NH3", "note": "1s of N in NH3, bonded to 3 H, and to Al of the surface", "r²SCAN": 406.72, "HSE06": 406.78, "PBEsol": 406.61}, {"member": "MeNH2", "note": "1s of N in MeNH2, bonded to 2 H and C, and to Al of the surface", "r²SCAN": 406.2, "HSE06": 406.28, "PBEsol": 406.16}, {"member": "EtNH2", "note": "1s of N in EtNH2, bonded to 2 H and C, and to Al of the surface", "r²SCAN": 405.99, "HSE06": 406.07, "PBEsol": 405.95}, {"member": "BuNH2", "note": "1s of N in BuNH2, bonded to 2 H and C, and to Al of the surface", "r²SCAN": 406.02, "HSE06": 406.09, "PBEsol": 405.97}, {"member": "tBuNH2", "note": "1s of N in tBuNH2, bonded to 2 H and C, and to Al of the surface", "r²SCAN": 405.68, "HSE06": 405.74, "PBEsol": 405.64}, {"member": "aniline", "note": "1s of N in aniline, bonded to 2 H and C, and to Al of the surface", "r²SCAN": 406.16, "HSE06": 406.22, "PBEsol": 406.1}], "agreement": {"margin": 0.1, "all methods": {"on_each_member's_sign": {"agree": 6, "disagree": 0}, "on_each_pair's_order": {"agree": 13, "disagree": 0, "too_close_to_tell": 2}}, "HSE06 against r²SCAN": {"on_each_member's_sign": {"agree": 6, "disagree": 0}, "on_each_pair's_order": {"agree": 13, "disagree": 0, "too_close_to_tell": 2}, "mean_difference": 0.0683, "mean_absolute_difference_as_percent_of_the_mean_size": 0.0, "mean_absolute_difference_in_changes_between_members_as_percent_of_their_mean_size": 2.8}, "PBEsol against r²SCAN": {"on_each_member's_sign": {"agree": 6, "disagree": 0}, "on_each_pair's_order": {"agree": 13, "disagree": 0, "too_close_to_tell": 2}, "mean_difference": -0.0567, "mean_absolute_difference_as_percent_of_the_mean_size": 0.0, "mean_absolute_difference_in_changes_between_members_as_percent_of_their_mean_size": 7.0}}}, {"quantity": "shift of the named atom's line from the free molecule's, in eV", "methods_and_checks": ["Plane-wave PAW DFT in VASP 6.6.1, as the difference of total energies with and without a core hole, corrected on a surface for the hole's periodic images. Each functional takes the same structure, which r²SCAN+rVV10 in our DFT code relaxed, mostly from a learned potential's proposal. Each element's binding energies are tied to one measured line, so the functionals' agreement on their size shows little, and it's their changes between members that test them. The runs have a frozen core, and on our test molecules r²SCAN's 2p shifts of Al, Si, P and S were on average 6 to 7% larger than all-electron PySCF's, by up to 0.6 eV, and some metals' were off by as large a share or more. A small shift whose initial- and final-state parts nearly cancel can be off by a larger one. A member with unlike atoms of an element gives the sort that its note names. Unless the quantity names an element, that atom can be of another element from one member to the next, as the one that binds comes first. Outside metals each face has its own zero, its vacuum level, so a change of binding energy between faces includes that of their potentials, and spectra wouldn't show it as it stands. Members can differ in their site and coverage, and their own records have the known errors."], "members": [{"member": "NH3", "note": "1s of N in NH3, bonded to 3 H, and to Al of the surface; counted from free NH3's N bonded to 3 H", "r²SCAN": 1.2, "HSE06": 1.26, "PBEsol": 1.09}, {"member": "MeNH2", "note": "1s of N in MeNH2, bonded to 2 H and C, and to Al of the surface; counted from free MeNH2's N bonded to 2 H and C", "r²SCAN": 1.11, "HSE06": 1.17, "PBEsol": 1.02}, {"member": "EtNH2", "note": "1s of N in EtNH2, bonded to 2 H and C, and to Al of the surface; counted from free EtNH2's N bonded to 2 H and C", "r²SCAN": 1.13, "HSE06": 1.18, "PBEsol": 1.04}, {"member": "BuNH2", "note": "1s of N in BuNH2, bonded to 2 H and C, and to Al of the surface; counted from free BuNH2's N bonded to 2 H and C", "r²SCAN": 1.26, "HSE06": 1.3, "PBEsol": 1.18}, {"member": "tBuNH2", "note": "1s of N in tBuNH2, bonded to 2 H and C, and to Al of the surface; counted from free tBuNH2's N bonded to 2 H and C", "r²SCAN": 1.15, "HSE06": 1.2, "PBEsol": 1.07}, {"member": "aniline", "note": "1s of N in aniline, bonded to 2 H and C, and to Al of the surface; counted from free aniline's N bonded to 2 H and C", "r²SCAN": 0.88, "HSE06": 0.94, "PBEsol": 0.8}], "agreement": {"margin": 0.1, "all methods": {"on_each_member's_sign": {"agree": 6, "disagree": 0}, "on_each_pair's_order": {"agree": 7, "disagree": 0, "too_close_to_tell": 8}}, "HSE06 against r²SCAN": {"on_each_member's_sign": {"agree": 6, "disagree": 0}, "on_each_pair's_order": {"agree": 7, "disagree": 0, "too_close_to_tell": 8}, "mean_difference": 0.0533, "mean_absolute_difference_as_percent_of_the_mean_size": 4.8, "mean_absolute_difference_in_changes_between_members_as_percent_of_their_mean_size": 6.4}, "PBEsol against r²SCAN": {"on_each_member's_sign": {"agree": 6, "disagree": 0}, "on_each_pair's_order": {"agree": 8, "disagree": 0, "too_close_to_tell": 7}, "mean_difference": -0.0883, "mean_absolute_difference_as_percent_of_the_mean_size": 7.9, "mean_absolute_difference_in_changes_between_members_as_percent_of_their_mean_size": 8.7}}}, {"quantity": "shift from the substrate's own line, of a surface atom that the species has changed, in eV", "methods_and_checks": ["Plane-wave PAW DFT in VASP 6.6.1, as the difference of total energies with and without a core hole, corrected on a surface for the hole's periodic images. Each functional takes the same structure, which r²SCAN+rVV10 in our DFT code relaxed, mostly from a learned potential's proposal. Each element's binding energies are tied to one measured line, so the functionals' agreement on their size shows little, and it's their changes between members that test them. The runs have a frozen core, and on our test molecules r²SCAN's 2p shifts of Al, Si, P and S were on average 6 to 7% larger than all-electron PySCF's, by up to 0.6 eV, and some metals' were off by as large a share or more. A small shift whose initial- and final-state parts nearly cancel can be off by a larger one. A member with unlike atoms of an element gives the sort that its note names. Unless the quantity names an element, that atom can be of another element from one member to the next, as the one that binds comes first. Outside metals each face has its own zero, its vacuum level, so a change of binding energy between faces includes that of their potentials, and spectra wouldn't show it as it stands. Members can differ in their site and coverage, and their own records have the known errors."], "members": [{"member": "NH3", "note": "2p3/2 of surface Al bonded to 5 O, and to N of the species", "r²SCAN": 0.65, "HSE06": 0.65, "PBEsol": 0.62}, {"member": "MeNH2", "note": "2p3/2 of surface Al bonded to 5 O, and to N of the species", "r²SCAN": 0.54, "HSE06": 0.55, "PBEsol": 0.51}, {"member": "EtNH2", "note": "2p3/2 of surface Al bonded to 5 O, and to N of the species", "r²SCAN": 0.51, "HSE06": 0.52, "PBEsol": 0.48}, {"member": "BuNH2", "note": "2p3/2 of surface Al bonded to 5 O, and to N of the species", "r²SCAN": 0.58, "HSE06": 0.59, "PBEsol": 0.55}, {"member": "tBuNH2", "note": "2p3/2 of surface Al bonded to 5 O, and to N of the species", "r²SCAN": 0.63, "HSE06": 0.65, "PBEsol": 0.6}, {"member": "aniline", "note": "2p3/2 of surface Al bonded to 5 O, and to N of the species", "r²SCAN": 0.56, "HSE06": 0.57, "PBEsol": 0.53}], "agreement": {"margin": 0.1, "all methods": {"on_each_member's_sign": {"agree": 6, "disagree": 0}, "on_each_pair's_order": {"agree": 2, "disagree": 0, "too_close_to_tell": 13}}, "HSE06 against r²SCAN": {"on_each_member's_sign": {"agree": 6, "disagree": 0}, "on_each_pair's_order": {"agree": 2, "disagree": 0, "too_close_to_tell": 13}, "mean_difference": 0.01, "mean_absolute_difference_as_percent_of_the_mean_size": 1.7, "mean_absolute_difference_in_changes_between_members_as_percent_of_their_mean_size": null}, "PBEsol against r²SCAN": {"on_each_member's_sign": {"agree": 6, "disagree": 0}, "on_each_pair's_order": {"agree": 3, "disagree": 0, "too_close_to_tell": 12}, "mean_difference": -0.03, "mean_absolute_difference_as_percent_of_the_mean_size": 5.2, "mean_absolute_difference_in_changes_between_members_as_percent_of_their_mean_size": null}}}, {"quantity": "C 1s binding energy from the clean face's vacuum level, in eV", "methods_and_checks": ["Plane-wave PAW DFT in VASP 6.6.1, as the difference of total energies with and without a core hole, corrected on a surface for the hole's periodic images. Each functional takes the same structure, which r²SCAN+rVV10 in our DFT code relaxed, mostly from a learned potential's proposal. Each element's binding energies are tied to one measured line, so the functionals' agreement on their size shows little, and it's their changes between members that test them. The runs have a frozen core, and on our test molecules r²SCAN's 2p shifts of Al, Si, P and S were on average 6 to 7% larger than all-electron PySCF's, by up to 0.6 eV, and some metals' were off by as large a share or more. A small shift whose initial- and final-state parts nearly cancel can be off by a larger one. A member with unlike atoms of an element gives the sort that its note names. Unless the quantity names an element, that atom can be of another element from one member to the next, as the one that binds comes first. Outside metals each face has its own zero, its vacuum level, so a change of binding energy between faces includes that of their potentials, and spectra wouldn't show it as it stands. Members can differ in their site and coverage, and their own records have the known errors."], "members": [{"member": "MeNH2", "note": "1s of C in MeNH2, bonded to 3 H and N", "r²SCAN": 291.8, "HSE06": 291.84, "PBEsol": 291.69}, {"member": "EtNH2", "note": "1s of C in EtNH2, bonded to 2 H, N and C", "r²SCAN": 291.71, "HSE06": 291.77, "PBEsol": 291.65}, {"member": "BuNH2", "note": "1s of C in BuNH2, bonded to 2 H, N and C", "r²SCAN": 291.71, "HSE06": 291.77, "PBEsol": 291.65}, {"member": "tBuNH2", "note": "1s of C in tBuNH2, bonded to N and 3 C", "r²SCAN": 292.03, "HSE06": 292.13, "PBEsol": 292.07}, {"member": "aniline", "note": "1s of C in aniline, bonded to 2 C and N", "r²SCAN": 291.52, "HSE06": 291.6, "PBEsol": 291.52}], "agreement": {"margin": 0.1, "all methods": {"on_each_member's_sign": {"agree": 5, "disagree": 0}, "on_each_pair's_order": {"agree": 7, "disagree": 0, "too_close_to_tell": 3}}, "HSE06 against r²SCAN": {"on_each_member's_sign": {"agree": 5, "disagree": 0}, "on_each_pair's_order": {"agree": 7, "disagree": 0, "too_close_to_tell": 3}, "mean_difference": 0.068, "mean_absolute_difference_as_percent_of_the_mean_size": 0.0, "mean_absolute_difference_in_changes_between_members_as_percent_of_their_mean_size": 12.6}, "PBEsol against r²SCAN": {"on_each_member's_sign": {"agree": 5, "disagree": 0}, "on_each_pair's_order": {"agree": 7, "disagree": 0, "too_close_to_tell": 3}, "mean_difference": -0.038, "mean_absolute_difference_as_percent_of_the_mean_size": 0.0, "mean_absolute_difference_in_changes_between_members_as_percent_of_their_mean_size": 32.4}}}]}